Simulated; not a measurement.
{"formula": "LiCl", "space_group": "Fm-3m", "property": "sound speeds, the Debye temperature, and rough estimates of the thermal conductivity", "method": {"name": "Christoffel's equation for sound, starting from the crystal as relaxed in optB86b-vdW", "program": "VASP 6.6.1", "run_in": "optB86b-vdW", "by_quantity": ["Debye temperature, longitudinal speed of sound, transverse speed of sound: optB86b-vdW, from the elastic constants"], "in_general": "The elastic constants, from strained cells in the ground state's own method, give the speeds and the Debye temperature. Cahill's model gives the conductivity of a glass, and Slack's formula a rough one for the crystal, with no scattering calculated and the anharmonicity guessed from Poisson's ratio. In our test on 51 measured crystals, with r²SCAN's elastic constants, Slack's was typically off by a factor of 2.6, either way. The ground state's own program gives the stresses. Our own scripts fit the elastic constants to them, and apply the published formulas."}, "structure": {"cell": {"a": 5.096}, "sites": [["Li", "4a", 0, 0, 0], ["Cl", "4b", 0.5, 0.5, 0.5]], "relaxed_in": "optB86b-vdW", "starting_structure": "a measured one from the Crystallography Open Database"}, "values": {"longitudinal_sound_speed_of_a_polycrystal_in_km/s": 5.61, "shear_sound_speed_of_a_polycrystal_in_km/s": 3.37, "Debye_mean_of_the_sound_speeds_in_km/s": 3.72, "highest_sound_speed_in_any_direction_in_km/s": 5.74, "lowest_sound_speed_in_any_direction_in_km/s": 3.15, "acoustic_impedance_of_a_polycrystal_in_MRayl": 11.9, "Debye_temperature_from_the_elastic_constants_in_K": 435, "least_lattice_thermal_conductivity_at_300_K_by_Cahill's_model_in_W/(m_K)": 0.94, "lattice_thermal_conductivity_at_300_K_by_Slack's_formula_in_W/(m_K)": 16.5}, "notes_on_the_results": {"notes": ["Sound, from the elastic constants by VASP's optB86b-vdW: in a polycrystal 5.61 km/s lengthwise and 3.37 in shear, from a bulk modulus of 34.8 GPa, a shear modulus of 24.2 GPa and a density of 2.13 g/cm³. Its acoustic impedance is 11.9 MRayl.", "The three waves' speeds in km/s are 5.44, 3.52 and 3.52 along a. Over all directions they range from 3.15 to 5.74.", "Debye temperature: 435 K, from a mean speed of 3.72 km/s, which is over the single crystal's directions and weights the slowest waves most.", "Cahill's model gives 0.94 W/(m K) at 300 K for the conductivity that its lattice would have as a glass, which is roughly the least that it could have.", "Slack's formula gives 17 W/(m K) at 300 K, for 2 atoms in the primitive cell and a Grüneisen parameter of 1.36, which is only guessed from Poisson's ratio, 0.22. No scattering of phonons was calculated."]}, "run_times": {"this_calculation": ["The learned potential PET-OMat, finite-difference Hessian to precondition DFT's relaxation, 2 runs (2 atoms): 1 s each on 4 vCPUs (AMD EPYC).", "VASP, optB86b-vdW relaxation in a fixed cell for the elastic constants, 2 runs (2 atoms, 8×8×8 k-mesh, 1 step): 12 to 17 s each on 16 vCPUs.", "Together these used 7.9 vCPU-minutes."]}}